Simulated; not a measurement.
{"formula": "Sc3Hf4Zr", "space_group": "Pmm2", "property": "optical response and colour of a metal", "method": {"name": "r²SCAN", "program": "dft", "known_error": "In our tests on 21 metals, its reflectance near 633 nm missed the measured one by 4 percentage points in the median, but by 19 to 28 in copper, TiN and AuAl₂, and in an earlier test by 38 in VN."}, "notes": ["The spectrum is that of independent particles, without local fields or spin–orbit coupling. The free electrons' damping isn't calculated, but taken as 0.1 eV. The transitions between bands are smeared by 0.1 eV, and their lifetimes, which would smooth peaks and dips, are left out.", "A reflectance is a flat surface's at normal incidence, and the colour is that of its mirror reflection in daylight. They and ε are means over polarisations. The film is free-standing and has that mean ε, and the sunlight is AM1.5G. The sphere is far smaller than the wavelength, and a value for a range is a mean over photon energy.", "The lowest plasmon is taken as the first energy at which ε₁ rises through zero with an ε₂ under 2, or under 5 if that zero is sharp. The strongest peak of energy loss can lie far higher."], "structure": {"cell": {"a": 3.155, "b": 4.91, "c": 11.766}, "sites": [["Sc", "1a", 0, 0, 0], ["Sc", "1b", 0, 0.5, 0.1259], ["Sc", "1c", 0.5, 0, 0.5011], ["Hf", "1a", 0, 0, 0.7447], ["Hf", "1b", 0, 0.5, 0.3809], ["Hf", "1c", 0.5, 0, 0.2445], ["Hf", "1d", 0.5, 0.5, 0.8767], ["Zr", "1d", 0.5, 0.5, 0.6267]], "relaxed_in": "r²SCAN", "starting_structure": "a calculated one from the Alexandria database"}, "values": {"unscreened_plasma_energy_of_free_electrons_eV": 3.05, "least_unscreened_plasma_energy_over_polarisations_eV": 2.41, "polarisation_of_plasmon_and_onset": "along a", "lowest_plasmon_eV": 7.13, "interband_onset_eV": null, "reflectance_percent": {"450 nm": 53, "550 nm": 53, "633 nm": 52, "650 nm": 52}, "permittivity_at_633_nm": {"ε1": 3.8, "ε2": 22}, "interband_ε2": {"0.5 eV": 65, "0.75 eV": 35, "1 eV": 26, "1.25 eV": 20, "1.5 eV": 19, "2 eV": 21, "3 eV": 16, "5 eV": 6.1}, "colour_CIELAB": {"L*": 78, "a*": -1, "b*": 0, "C*": 1}, "sunlight_absorbed_by_an_opaque_piece_percent": 45, "daylight_through_a_10_nm_film_percent": 21, "width_of_hyperbolic_range_eV": 0.0, "absorption_of_a_small_sphere_in_water_um2_per_um3": {"400 to 700 nm": 14, "700 to 1350 nm": 6.1}, "mean_interband_ε2_from_800_to_2500_nm": 30}, "ground_state": {"method": "r²SCAN", "program": "dft", "energy_above_hull_meV_per_atom": 55, "magnetic_order": "none"}, "notes_on_the_results": {"notes": ["The free electrons' plasma energy is 3.05 eV (3.9 along a, 2.6 along b and 2.4 along c). The plasmon is given for light polarised along a, where the crystal conducts best. That polarisation's ε₁ first rises through zero at 1.13 eV, but with an ε₂ of 16 that is too damped to count as a plasmon. The lowest zero that is sharp, or has little loss, is the plasmon at 7.13 eV. By axis, the lowest plasmons are: 7.13 eV (a zero at 1.13 eV is too damped) along a, none under 8 eV (a zero at 0.33 eV is too damped) along b and none under 8 eV (a zero at 1.21 eV is too damped) along c.", "For light polarised along a, the ε₂ of the transitions between bands is already over 1 at 0.3 eV, the lowest energy that is looked at, so no onset is given. A clear window, in which it stays under 1 just above the plasmon, is looked for only where the plasmon lies under 5 eV.", "At 633 nm, depending on the polarisation, it reflects 47% along a, 54% along b and 56% along c, a contrast of 8 points by the unrounded values.", "The absorption of a small sphere of it in water has no strong, clear peak between 0.5 and 5 eV, but rises to 84 μm² per μm³ by 5 eV. The sphere's plasmon needs ε₁ near −3.5 and a small ε₂.", "From 2.22 eV to 3.07 eV, ε₁ is negative for one polarisation and positive for another, and that is the widest of several such stretches. But to count as hyperbolic it has to be larger in size than ε₂ in both, and no such range is 0.05 eV wide. Within that stretch it comes nearest at 2.46 eV, where ε is 1.7 + 17i along a, −1.0 + 19i along b and −2.3 + 22i along c."]}, "run_times": {"this_property": ["r²SCAN single point with independent-particle optics (8 atoms, 330 k-points, 165-point k-mesh for the optics, 168 bands, k·p interpolation between the k-points): 2.0 min on 4 vCPUs (AMD EPYC)."]}}